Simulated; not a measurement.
{"formula": "TiSnO4", "space_group": "I4_1md", "property": "point defect", "of": {"defect": "Sn on Ti's site"}, "method": {"name": "DD-RSH-CAM supercell at one k-point, with the atoms held where r²SCAN left them after a search in PBEsol, and corrected for its size", "program": "VASP 6.6.1, with our DFT code for the band gap and the permittivities, and pydefect 0.10.1 for the correction", "known_error": "This sort of defect wasn't checked systematically, but donors' levels deeper than 0.1 eV were 0.4 eV from measured ones on average, and anion vacancies' 0.2 eV."}, "notes": ["Charges from +2 to −2 were calculated, in a supercell of 96 atoms whose images lie 11.2 Å apart. There, at one mean-value k-point, away from Γ, VASP relaxed 15 defect structures with PBEsol, and then, with r²SCAN, the best at each charge that the defect held. A relaxation stops, often at its first step in the second functional, once it is predicted to gain under 4 meV more in the first or 8 meV in the second, and that gain is counted. One that runs out of steps may have up to 50 meV left. The size correction (after Kumagai and Oba) uses a static permittivity of 26 to 137 by axis.", "An electron that might trap itself beside it wasn't sought. Only the nearest neighbours are listed, so longer bonds may be left out.", "The remaining notes are on the crystal's structure and ground state.", "The gap in r²SCAN is typically 20 to 30% too narrow, by our tests."], "caution": "Some of these results are doubtful; see the notes after them.", "values": {"host_band_gap_eV": 4.55, "stable_charges": null, "transition_levels": [{"charges": "+1/0", "above_valence_band_eV": null, "below_conduction_band_eV": null}]}, "structure": {"cell": {"a": 6.618, "c": 6.177}, "sites": [["Ti", "4a", 0, 0, 0], ["Sn", "4a", 0, 0, 0.4978], ["O", "8b", 0, 0.1932, 0.7589], ["O", "8b", 0, 0.1965, 0.2363]], "relaxed_in": "r²SCAN", "starting_structure": "a calculated one from the Alexandria database"}, "ground_state": {"method": "r²SCAN", "program": "our DFT code", "energy_above_hull_meV_per_atom": 49, "magnetic_order": "none"}, "notes_on_the_results": {"notes": ["VASP then ran DD-RSH-CAM on two of the defect's structures and on the perfect cell, with the atoms held. Those are the states that were stable in r²SCAN or might become so, and the hybrid hasn't tested any other charge. The valence-band top is the perfect cell's highest level, moved by r²SCAN's step from its k-point to the true top, and the gap of 4.5 eV is DD-RSH-CAM's by our DFT code. These values leave out spin–orbit coupling, which hardly changes the ground state's gap. DD-RSH-CAM's share of exact exchange falls from 100% at short range to 19% at long range, which is the inverse of the crystal's electronic permittivity, and is half way between at 0.3 Å. Where a band edge is made of d levels whose shell isn't full, DD-RSH-CAM's gap can be far too wide: by 1 to 3 eV in the monoxides from MnO to NiO (Liu et al., 2020, J. Phys.: Condens. Matter 32, 015502). In our tests it is 0.7 eV too wide in TiO₂, whose shell is empty, and in LiCoO₂, whose cobalt has no moment, it is 6.5 eV where HSE06 gives 4.2.", "The study in r²SCAN has these doubts. A hole traps itself beside it by 0.14 eV, and in the perfect crystal by 0.21 eV, so the defect hardly binds it, and the energy and levels at a charge of +1 aren't counted. The hybrid ran only on its structures, so a level beside a charge of +1 isn't settled here either.", "As the Fermi level rises through the gap, the defect's charge seems to go from +1 to 0. (+1/0) isn't settled, and came out 0.76 eV above the valence-band top and 3.79 eV below the conduction-band bottom. No negative state was found to be stable in the gap.", "Counting from the valence-band top, the study from r²SCAN's energies, in HSE06's gap of 3.4 eV, has (+1/0) at 0.14 eV. That puts (+1/0) 3.30 eV below HSE06's conduction-band bottom. That study's energy at a charge of +1 isn't plain r²SCAN's, whose self-interaction tends to spread a carrier. The trapped hole's energy is taken from its orbital, as calculated in the same structure without that carrier. Not all of that study's levels are settled.", "At a charge of 0, it has 6 O at 2.05 Å, where Ti had 6 O at 1.95 to 2.01 Å. At a charge of +1, with one unpaired electron and 74% of the atoms' spin on one O, it has 6 O at 2.02 to 2.12 Å, where Ti had 6 O at 1.95 to 2.01 Å.", "At a charge of +1, DD-RSH-CAM leaves a force of 1.4 eV/Å, net of any in the perfect cell, on an atom, so that state might gain up to some tenths of an eV by relaxing.", "The remaining notes are on the crystal's structure and ground state.", "Another structure of this formula, one from the Materials Project in space group Cmmm, lies 24 meV per atom below the crystal."]}, "run_times": {"this_property": ["Our DFT code, r²SCAN DFPT permittivity and Born charges with their ground state (12 atoms, 5×5×5 k-mesh, further k-points of its own for the field's response): 9 s on 16 vCPUs (AMD EPYC).", "Our DFT code, RPA@r²SCAN dielectric matrix at one q-point with its ground state (12 atoms, 4 k-points, 1,214 empty bands, 150 eV screening cutoff): 29 s on 16 vCPUs (AMD EPYC).", "Our DFT code, DD-RSH-CAM single point (12 atoms, 4×4×4 k-mesh): 24 s on 16 vCPUs (AMD EPYC).", "Our DFT code, r²SCAN single point (12 atoms, 4×4×4 k-mesh): 8 s on 4 vCPUs (AMD EPYC).", "Our DFT code, HSE06 single point (12 atoms, 4×4×4 k-mesh): 14 s on 16 vCPUs (AMD EPYC).", "Our DFT code, r²SCAN single point with band energies (12 atoms, 5×5×5 k-mesh, bands at 4 k-points): 9 s on 4 vCPUs (AMD EPYC).", "Our DFT code, r²SCAN DFPT Γ-point phonons, permittivity and Born charges with their ground state (12 atoms, 5×5×5 k-mesh, further k-points of its own for the field's response): 26 s on 16 vCPUs (AMD EPYC).", "Our DFT code, r²SCAN DFPT Γ-point phonons with their ground state (12 atoms, 8×8×8 k-mesh): 53 s on 16 vCPUs (AMD EPYC).", "pydefect, finite-size charge corrections, 17 runs: 2 to 5 s each on 4 vCPUs, summing to 43 s.", "Its runs, timed or not, include those on the perfect crystal, and the semilocal search for the defect's structures."]}}